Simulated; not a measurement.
{"formula": "Li3Pt2Si", "space_group": "I4_1/amd", "property": "optical response and colour of a metal", "method": {"name": "r²SCAN", "program": "dft", "known_error": "In our tests on 21 metals, its reflectance near 633 nm missed the measured one by 4 percentage points in the median, but by 19 to 28 in copper, TiN and AuAl₂, and in an earlier test by 38 in VN."}, "notes": ["The spectrum is that of independent particles, without local fields or spin–orbit coupling. The free electrons' damping isn't calculated, but taken as 0.1 eV. The transitions between bands are smeared by 0.1 eV, and their lifetimes, which would smooth peaks and dips, are left out.", "A reflectance is a flat surface's at normal incidence, and the colour is that of its mirror reflection in daylight. They and ε are means over polarisations. The film is free-standing and has that mean ε, and the sunlight is AM1.5G. The sphere is far smaller than the wavelength, and a value for a range is a mean over photon energy. The dip is the lowest clear local minimum from 390 to 750 nm, and its place is only rough.", "The lowest plasmon is taken as the first energy at which ε₁ rises through zero with an ε₂ under 2, or under 5 if that zero is sharp. The strongest peak of energy loss can lie far higher. Over 8 eV ε₁ often grazes zero, so the plasmon can be many eV wide, and another zero could have counted. Its energy hasn't been tested against measurement."], "caution": "The crystal's structure or ground state is in some doubt; see the notes after the results.", "structure": {"origin_choice": 2, "cell": {"a": 4.039, "c": 19.125}, "sites": [["Li", "4a", 0, 0.75, 0.125], ["Li", "8e", 0, 0.25, 0.0417], ["Pt", "8e", 0, 0.25, 0.1991], ["Si", "4b", 0, 0.25, 0.375]], "relaxed_in": "r²SCAN", "starting_structure": "a guess, made by putting other elements into another crystal's structure, and relaxing or resizing it with learned potentials"}, "values": {"unscreened_plasma_energy_of_free_electrons_eV": 4.82, "least_unscreened_plasma_energy_over_polarisations_eV": 3.73, "polarisation_of_plasmon_and_onset": "across c", "lowest_plasmon_eV": 13.3, "interband_onset_eV": null, "reflectance_percent": {"450 nm": 47, "550 nm": 58, "633 nm": 63, "650 nm": 64}, "permittivity_at_633_nm": {"ε1": -8.9, "ε2": 16}, "dip_in_reflectance": {"wavelength_nm": 480, "reflectance_percent": 46}, "interband_ε2": {"0.5 eV": 72, "0.75 eV": 53, "1 eV": 37, "1.25 eV": 30, "1.5 eV": 25, "2 eV": 15, "3 eV": 12, "5 eV": 5.5}, "plasmonic_quality_−ε1/ε2_at_633_nm": 0.56, "colour_CIELAB": {"L*": 80, "a*": 3, "b*": 10, "C*": 11}, "sunlight_absorbed_by_an_opaque_piece_percent": 35, "daylight_through_a_10_nm_film_percent": 32, "width_of_hyperbolic_range_eV": 0.0, "absorption_of_a_small_sphere_in_water_um2_per_um3": {"400 to 700 nm": 20, "700 to 1350 nm": 4.9}, "mean_interband_ε2_from_800_to_2500_nm": 41}, "ground_state": {"method": "r²SCAN", "program": "dft", "energy_above_hull_meV_per_atom": 1, "magnetic_order": "none"}, "notes_on_the_results": {"notes": ["The free electrons' plasma energy is 4.82 eV (5.3 across c and 3.7 along c). The plasmon is given for light polarised across c, where the crystal conducts best. That polarisation's ε₁ first rises through zero at 2.47 eV, but with an ε₂ of 8.2 that is too damped to count as a plasmon. The lowest zero that is sharp, or has little loss, is the plasmon at 13.30 eV.", "Up to 8 eV, the mean ε₂ of the transitions between bands has a local peak of 12 at 3.1 eV. For light polarised across c, the ε₂ of the transitions between bands is already over 1 at 0.3 eV, the lowest energy that is looked at, so no onset is given. A clear window, in which it stays under 1 just above the plasmon, is looked for only where the plasmon lies under 5 eV.", "At 633 nm, depending on the polarisation, it reflects 61% across c and 67% along c, a contrast of 7 points by the unrounded values.", "The absorption of a small sphere of it in water has no strong, clear peak between 0.5 and 5 eV, but rises to 80 μm² per μm³ by 5 eV. The sphere's plasmon needs ε₁ near −3.5 and a small ε₂.", "From 6.65 eV to 8 eV, the highest that is looked at, ε₁ is negative for one polarisation and positive for another, and that is the widest of several such stretches. But to count as hyperbolic it has to be larger in size than ε₂ in both, and no such range is 0.05 eV wide. Within that stretch it comes nearest at 7.40 eV, where ε is 0.50 + 3.2i across c and −0.43 + 3.3i along c.", "The remaining notes are on the crystal's structure and ground state.", "Learned potentials relaxed some other structures of this formula and put them higher, and DFT didn't calculate them, so one may still be lower."]}, "run_times": {"this_property": ["r²SCAN single point with independent-particle optics (12 atoms, 512 k-points, 122 bands, k·p interpolation between the k-points): 2.2 min on 4 vCPUs (Intel Xeon)."]}}